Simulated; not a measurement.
{"formula": "BaCu2InS4", "space_group": "I-42m", "property": "electric field gradients and quadrupole couplings", "method": {"name": "r²SCAN", "program": "dft", "known_error": "In our tests on 74 crystals, none a known magnet or with a U, 83 quadrupole couplings lay typically 10% from the measured ones, but small ones can be far off, and in four salts with nearly degenerate d orbitals Fe's Mössbauer splittings were mostly 1.6 to 3 times too large."}, "notes": ["The gradients are for atoms at rest. Vzz is the tensor's principal value of largest size. A coupling is the size of eQVzz/h, for the isotope's tabulated quadrupole moment Q (Stone, IAEA, INDC(NDS)-0833, 2021).", "Spin–orbit coupling is left out, which can move the gradients at and beside In. In our tests it moved some heavy elements' by next to nothing, and Bi's in Bi₂Se₃ by over half.", "The gradients are those of the magnetic state, whose order, uneven filling of the orbitals or slight distortion can give a site a gradient or an asymmetry that the structure's symmetry forbids. Where it makes a site's atoms differ, the largest is given. An NQR line leaves out the hyperfine field of that order, which would split it."], "caution": "Some of these results are doubtful; see the notes after them.", "values": {"sites": {"Ba": {"Vzz_1e21_V_per_m2": -3.31, "asymmetry": 0.0, "isotope": "137Ba", "quadrupole_coupling_size_MHz": 18.9, "highest_NQR_line_MHz": 9.46}, "Cu": {"Vzz_1e21_V_per_m2": 2.12, "asymmetry": 0.0, "Vzz_axis": "along c", "isotope": "63Cu", "quadrupole_coupling_size_MHz": 11.3, "highest_NQR_line_MHz": 5.64}, "In": {"Vzz_1e21_V_per_m2": -4.87, "asymmetry": 0.0, "isotope": "115In", "quadrupole_coupling_size_MHz": 90.9, "highest_NQR_line_MHz": 15.2}, "S": {"Vzz_1e21_V_per_m2": -11.3, "asymmetry": 0.08, "isotope": "33S", "quadrupole_coupling_size_MHz": 19.0, "highest_NQR_line_MHz": 9.53}}}, "structure": {"cell": {"a": 6.54, "c": 8.357}, "sites": [["Ba", "2a", 0, 0, 0], ["Cu", "4d", 0, 0.5, 0.25], ["In", "2b", 0, 0, 0.5], ["S", "8i", 0.2087, 0.2087, 0.3141]], "relaxed_in": "r²SCAN", "starting_structure": "a calculated one from the Alexandria database"}, "ground_state": {"method": "r²SCAN", "program": "dft", "energy_above_hull_meV_per_atom": 81, "magnetic_order": "ferromagnetic", "kind_of_order_is_decided_in_this_method": false}, "notes_on_the_results": {"notes": ["By Löwdin's projections, Cu's d orbitals hold 9.69 electrons, and dxy + dx²−y² − (dxz + dyz)/2 − dz² is −0.18, with z along the axis of Vzz. These counts move charge from anions to cations, so they compare only between sites with like neighbours, and to about 0.03 electron. A positive imbalance makes Vzz more positive, but uneven p orbitals, which aren't counted, often outweigh it.", "At Ba, In and S, a coarser mesh of k-points may change the gradient by up to a quarter, or by 0.04 × 10²¹ V/m² where it is small.", "The remaining notes are on the crystal's structure and ground state.", "The magnetic order is undecided, since the lowest states are too close to rank with confidence. DFT often gives a metal weak moments that the real one lacks, so this one's may not be real."]}, "run_times": {"this_property": ["r²SCAN single point with electric field gradients, 2 runs (8 atoms, spin-polarised): 48 s (10×10×10 k-mesh) and 77 s (13×13×13 k-mesh) on 16 vCPUs (AMD EPYC).", "r²SCAN single point (8 atoms, 8×8×8 k-mesh, spin-polarised): 2.1 min on 4 vCPUs (AMD EPYC).", "Together these used 42 vCPU-minutes."]}}